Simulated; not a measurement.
{"formula": "Yb3Pt4", "space_group": "R-3", "property": "a calculation that gave no result", "of": {"calculation": "Bader's analysis"}, "method": {"name": "Bader's analysis, for the crystal as relaxed in r²SCAN", "program": "dft"}, "notes": ["The remaining notes are on the crystal's structure and ground state.", "r²SCAN binds trivalent Yb too weakly, by about 0.6 eV for each Yb atom beyond its usual error, and divalent YbCl₂ by 0.4, in our tests against measurement. It also puts Yb's filled 4f levels too high, which narrows the gap of a compound of divalent Yb or closes it.", "r²SCAN can give a metal moments that are too large, or that the real one lacks, and can choose the wrong order."], "caution": "The crystal's structure or ground state is in some doubt; see the notes after the results.", "structure": {"cell": {"a": 13.082, "c": 5.644}, "sites": [["Yb", "18f", 0.0443, 0.2107, 0.2362], ["Pt", "3a", 0, 0, 0], ["Pt", "3b", 0, 0, 0.5], ["Pt", "18f", 0.0543, 0.274, 0.719]], "relaxed_in": "r²SCAN", "starting_structure": "a measured one from the Crystallography Open Database"}, "ground_state": {"method": "r²SCAN", "program": "dft", "energy_above_hull_meV_per_atom": 65, "magnetic_order": "antiferromagnetic", "kind_of_order_is_decided_in_this_method": false}, "notes_on_the_results": {"notes": ["The DFT code has no result, since this run didn't finish.", "The remaining notes are on the crystal's structure and ground state.", "The magnetic order is undecided, since the lowest states are too close to rank with confidence."]}, "run_times": {"this_calculation": ["r²SCAN single point with Bader charges, with its SCF unconverged, 2 runs (28 atoms, 160 k-points, spin-polarised): 33 min to 1.7 h each on 16 vCPUs.", "r²SCAN single point with Bader charges, out of memory (28 atoms, 160 k-points, spin-polarised): 4 s on 32 vCPUs (Intel Xeon).", "Together these used 35 vCPU-hours."]}}